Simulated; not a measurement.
{"formula": "Ta3Nb5", "space_group": "P4/mmm", "property": "optical response and colour of a metal", "method": {"name": "r²SCAN", "program": "dft", "known_error": "In our tests on 21 metals, its reflectance near 633 nm missed the measured one by 4 percentage points in the median, but by 19 to 28 in copper, TiN and AuAl₂, and in an earlier test by 38 in VN."}, "notes": ["The spectrum is that of independent particles, without local fields or spin–orbit coupling. The free electrons' damping isn't calculated, but taken as 0.1 eV. The transitions between bands are smeared by 0.1 eV, and their lifetimes, which would smooth peaks and dips, are left out.", "A reflectance is a flat surface's at normal incidence, and the colour is that of its mirror reflection in daylight. They and ε are means over polarisations. The film is free-standing and has that mean ε, and the sunlight is AM1.5G. The sphere is far smaller than the wavelength, and a value for a range is a mean over photon energy. The dip is the lowest clear local minimum from 390 to 750 nm, and its place is only rough.", "The lowest plasmon is taken as the first energy at which ε₁ rises through zero with an ε₂ under 2, or under 5 if that zero is sharp. The strongest peak of energy loss can lie far higher. Over 8 eV ε₁ often grazes zero, so the plasmon can be many eV wide, and another zero could have counted. Its energy hasn't been tested against measurement."], "structure": {"cell": {"a": 3.303, "c": 13.227}, "sites": [["Ta", "1a", 0, 0, 0], ["Ta", "2h", 0.5, 0.5, 0.3753], ["Nb", "1b", 0, 0, 0.5], ["Nb", "2g", 0, 0, 0.2491], ["Nb", "2h", 0.5, 0.5, 0.1258]], "relaxed_in": "r²SCAN", "starting_structure": "a calculated one from the Alexandria database"}, "values": {"unscreened_plasma_energy_of_free_electrons_eV": 8.34, "least_unscreened_plasma_energy_over_polarisations_eV": 8.09, "polarisation_of_plasmon_and_onset": "none, as they are those of the mean ε", "lowest_plasmon_eV": 13.62, "interband_onset_eV": null, "reflectance_percent": {"450 nm": 51, "550 nm": 47, "633 nm": 49, "650 nm": 52}, "permittivity_at_633_nm": {"ε1": -2.1, "ε2": 12}, "dip_in_reflectance": {"wavelength_nm": 580, "reflectance_percent": 46}, "interband_ε2": {"0.5 eV": 17, "0.75 eV": 7.6, "1 eV": 7.5, "1.25 eV": 9.4, "1.5 eV": 10, "2 eV": 12, "3 eV": 20, "5 eV": 24}, "plasmonic_quality_−ε1/ε2_at_633_nm": 0.17, "colour_CIELAB": {"L*": 74, "a*": 2, "b*": -4, "C*": 4}, "sunlight_absorbed_by_an_opaque_piece_percent": 31, "daylight_through_a_10_nm_film_percent": 30, "width_of_hyperbolic_range_eV": 0.0, "absorption_of_a_small_sphere_in_water_um2_per_um3": {"400 to 700 nm": 15, "700 to 1350 nm": 4.4}, "mean_interband_ε2_from_800_to_2500_nm": 9.2}, "ground_state": {"method": "r²SCAN", "program": "dft", "energy_above_hull_meV_per_atom": 7, "magnetic_order": "none"}, "notes_on_the_results": {"notes": ["The free electrons' plasma energy is 8.34 eV (8.5 across c and 8.1 along c). The mean ε₁ first rises through zero at 2.06 eV, but with an ε₂ of 13 that is too damped to count as a plasmon. The lowest zero that is sharp, or has little loss, is the plasmon at 13.62 eV.", "Up to 8 eV, the mean ε₂ of the transitions between bands has local peaks of 20 at 2.9 eV and 24 at 5.0 eV. It is already over 1 at 0.3 eV, the lowest energy that is looked at, so no onset is given. A clear window, in which it stays under 1 just above the plasmon, is looked for only where the plasmon lies under 5 eV.", "Between 0.5 and 5 eV, a small sphere of it in water absorbs with its most prominent peak at 3.96 eV, where its cross-section for each volume is 29 μm² per μm³ and ε is 1.1 + 13i. The sphere's plasmon needs ε₁ near −3.5 and a small ε₂."]}, "run_times": {"this_property": ["r²SCAN single point with independent-particle optics (8 atoms, 392 k-points, 83 empty bands): 16 min on 4 vCPUs (AMD EPYC)."]}}